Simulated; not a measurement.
{"formula": "FeV2S4", "space_group": "P1", "property": "Bader charges", "method": {"name": "r²SCAN, with Bader's analysis of the density", "program": "our DFT code", "known_error": "In our tests on over 100 crystals, our DFT code's and VASP's mean charges of an element differed by 0.01 e in the median, and by about 0.3 e at most, in perchlorates, where our DFT code's match a calculation with all the electrons."}, "notes": ["Sites are numbered by element in the order of the structure's list, and are given only where an element's atoms differ by 0.05 e or more.", "A Bader charge is not an oxidation state: in a salt it's usually smaller, and in an alloy it also counts how the atoms share the space.", "Our own script averages the atoms' charges, and gives any maximum of the density on a bond between two like atoms of a non-metal or metalloid to those atoms.", "The remaining notes are on the crystal's structure and ground state.", "r²SCAN's large moments can open a gap in a chalcogenide or pnictide of Fe, Co or Ni that is really a metal, as FeSe is, though a real gap may also be over twice as wide.", "r²SCAN can choose the wrong magnetic order, or give one to a crystal that really has none."], "caution": "The crystal's structure or ground state is in some doubt; see the notes after the results.", "values": {"mean_charges_e": {"Fe": 1.16, "V": 1.48, "S": -1.03}, "charges_of_unlike_sites_e": {"Fe1": 1.12, "Fe2": 1.19, "Fe3": 1.19, "Fe4": 1.13, "S1": -1.01, "S2": -1.05, "S3": -1.05, "S4": -0.98, "S5": -1.0, "S6": -1.05, "S7": -1.05, "S8": -1.01, "S9": -1.08, "S10": -1.0, "S11": -1.04, "S12": -1.01, "S13": -0.99, "S14": -1.06, "S15": -1.06, "S16": -1.01}, "mean_basin_volumes_Å3": {"Fe": 10.2, "V": 9.5, "S": 21.7}}, "structure": {"cell": {"a": 6.503, "b": 6.695, "c": 11.966, "alpha": 88.64, "beta": 89.22, "gamma": 63.08}, "sites": [["Fe", "1a", 0, 0, 0], ["Fe", "1a", 0.0322, 0.4452, 0.2296], ["Fe", "1a", 0.2901, 0.1851, 0.4856], ["Fe", "1a", 0.5468, 0.9078, 0.7523], ["V", "1a", 0.0512, 0.8993, 0.4809], ["V", "1a", 0.2613, 0.7082, 0.2394], ["V", "1a", 0.301, 0.6516, 0.7245], ["V", "1a", 0.5123, 0.4619, 0.4904], ["V", "1a", 0.5495, 0.3925, 0.9745], ["V", "1a", 0.7637, 0.2236, 0.7411], ["V", "1a", 0.778, 0.6958, 0.9752], ["V", "1a", 0.8072, 0.1379, 0.2267], ["S", "1a", 0.1452, 0.5508, 0.5671], ["S", "1a", 0.1579, 0.0425, 0.6508], ["S", "1a", 0.16, 0.5658, 0.0656], ["S", "1a", 0.1705, 0.0585, 0.155], ["S", "1a", 0.4021, 0.3, 0.8158], ["S", "1a", 0.3951, 0.7887, 0.9026], ["S", "1a", 0.4144, 0.3198, 0.3174], ["S", "1a", 0.4144, 0.8109, 0.3994], ["S", "1a", 0.6522, 0.537, 0.1455], ["S", "1a", 0.6486, 0.0485, 0.0672], ["S", "1a", 0.6635, 0.0751, 0.5711], ["S", "1a", 0.6655, 0.5684, 0.6483], ["S", "1a", 0.897, 0.7982, 0.3184], ["S", "1a", 0.9043, 0.2882, 0.3981], ["S", "1a", 0.917, 0.8285, 0.8167], ["S", "1a", 0.9087, 0.3273, 0.8974]], "relaxed_in": "r²SCAN", "starting_structure": "a calculated one from the Alexandria database"}, "ground_state": {"method": "r²SCAN", "program": "our DFT code", "energy_above_hull_meV_per_atom": 22, "magnetic_order": "ferrimagnetic"}, "notes_on_the_results": {"notes": ["The remaining notes are on the crystal's structure and ground state.", "The crystal's relaxation moved far from the starting structure."]}, "run_times": {"this_property": ["Our DFT code, r²SCAN single point with Bader charges (28 atoms, 96 k-points, spin-polarised): 8.8 min on 16 vCPUs (Intel Xeon)."]}}